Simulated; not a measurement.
{"formula": "Cs2PbO3", "space_group": "Cmcm", "property": "large polarons", "method": {"name": "r²SCAN, by Fröhlich's model and Feynman's solution of it, from the band masses, the Born charges and the vibrations at Γ", "program": "dft", "known_error": "In our tests on six simple semiconductors and halides, the electrons' coupling lay within 20% of the value that follows from measurements in five (listed by Devreese, arXiv:cond-mat/0004497) and was half of it in CuCl (whose measured phonon we took from memory), and holes, edges of d or f bands and compounds of Pb, Bi or Po weren't tested."}, "notes": ["Spin–orbit coupling is left out. Where an edge is made of the levels of Pb, other than s levels, it can change that carrier's mass severalfold, and the other values change with the mass.", "Masses are in electron masses, at the polar phonons' energy from each band edge, and α is the Fröhlich coupling. The model leaves out short-range forces, which can trap a carrier whatever its α.", "Here k is in the reciprocal vectors of the cell that is given.", "The remaining notes are on the crystal's structure and ground state.", "The gap in r²SCAN is typically 20 to 30% too narrow, by our tests."], "caution": "Some of these results are doubtful; see the notes after them.", "structure": {"cell": {"a": 11.377, "b": 7.846, "c": 6.087}, "sites": [["Cs", "8g", 0.1627, 0.146, 0.25], ["Pb", "4c", 0, 0.5888, 0.25], ["O", "4c", 0, 0.8489, 0.25], ["O", "8e", 0.3757, 0, 0]], "relaxed_in": "r²SCAN", "starting_structure": "a calculated one from the Materials Project"}, "values": {"electron_frohlich_coupling": null, "electron_polaron_binding_meV": null, "electron_polaron_mass_m_e": null, "hole_frohlich_coupling": null, "hole_polaron_binding_meV": null, "hole_polaron_mass_m_e": null, "mean_longitudinal_polar_phonon_meV": null}, "ground_state": {"method": "r²SCAN", "program": "dft", "energy_above_hull_meV_per_atom": 0, "magnetic_order": "none"}, "notes_on_the_results": {"notes": ["A polar vibration is so soft that the coupling depends on small errors in the forces. The lowest polar one lies at 15 cm⁻¹, and its kinetic energy is 49% O, 32% Cs and 19% Pb. Adding (2.5 meV)² to the square of each vibration's energy changes the coupling by more than our limit of 8%.", "ε∞ is 3.70 and ε₀ is too large to be sure of, and 1/ε∞ − 1/ε₀, as a mean over directions, is 0.239. The longitudinal polar modes that screen most lie between 4 and 63 meV. One mean stands for them only roughly. Of all this, only ε∞ counts as a value.", "Electrons, at Γ: the conductivity mass is 0.50, and α uses ⟨√m⟩² = 0.51. Summed over the polar modes, α is 5.00, and with a mean phonon of 20 meV the length √(ħ/2mω) is 19.1 Å. The polaron is bound by 110 meV, and its mass is 2.1. None of these numbers for the electrons counts as a value, since they rest on that soft vibration.", "Holes, at a point near k = (0.33, 0, 0): the conductivity mass is 3.4, and α uses ⟨√m⟩² = 4.8. Summed over the polar modes, α is 15.04, and with a mean phonon of 20 meV the length √(ħ/2mω) is 6.3 Å. The polaron is bound by 548 meV, and its mass is 8400. With the band's anisotropy, the coupling is taken to add to the polaron's mass as α = 19.49 would in a round band. By direction and band, the masses run from about 1.7 to 20 or more, so one mass stands for them only roughly. The polaron's binding and mass are unsure, since so strongly coupled a carrier may well trap itself and hop, which a large polaron's model doesn't describe. None of these numbers for the holes counts as a value, since they rest on that soft vibration.", "The lowest vibration at Γ, at 15 cm⁻¹, is too near zero to tell whether the crystal would distort.", "The remaining notes are on the crystal's structure and ground state.", "The crystal's relaxation began in space group Cmc2_1 with 12 atoms in the primitive cell, and ended within 0.03 Å of the higher symmetry of space group Cmcm."]}, "run_times": {"this_property": ["r²SCAN DFPT Γ-point phonons, permittivity and Born charges with their ground state (12 atoms, 72 k-points, further k-points of its own for the field's response): 74 s on 16 vCPUs (Intel Xeon).", "r²SCAN single point with band energies, 3 runs (12 atoms, 36 k-points): from 13 s (bands at 10 k-points) to 33 s (bands at 56 k-points) on 4 vCPUs (Intel Xeon), summing to 66 s.", "r²SCAN single point with band energies (12 atoms, 36 k-points, bands at 98 k-points): 8 s on 16 vCPUs (AMD EPYC).", "Together these used 26 vCPU-minutes."]}}